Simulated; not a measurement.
{"series": "Guests as interstitials at the Σ3 (112)[1-10] symmetric tilt boundary of TiN (rock salt)", "what_changes": "the guest", "about": "These values are gathered from the members' own records, and the series may have further members that aren't given here. A pair of members is compared in the methods that have both. The methods disagree on it if two put it in opposite orders, each by more than any stated margin, and it's otherwise too close to tell if one is within that margin. Signs are counted likewise. A percentage is null where the mean size is within the margin. Agreement between methods doesn't show that they're right.", "quantities": [{"quantity": "segregation energy, in eV: the guest's lowest form at the boundary less its lowest in the bulk, so negative where it's bound", "methods_and_checks": [{"for": ["O as an interstitial"], "about": "r²SCAN relaxations, from a learned potential's search, with the other methods as single points on those structures, scaled to their own lattices. They're at 0 K, with one guest in a small periodic cell. A guest is kept to its named sort of site, in the bulk too, though it may prefer another. In our tests on 6 cases in conducting compounds, twice the area moved the lowest segregation energy by 0.03 eV on average (3% of the mean size, and at most 0.05 eV), and the change in the work of separation by 0.02 eV on average (2% of the mean size, and at most 0.03 eV). Harder searches on other potentials found a form over 0.05 eV lower, in the bulk or at the boundary, in 1 of 20 random cases, and on the faces in 1 of 20. The wider cells were of NiAl, RuAl and TiN, the searches were in those, ZrN and TaN, and neither had a silicide or an antisite. An added guest in a conducting compound has many forms. Too few measurements could be compared to pass or fail our segregation energies in conducting compounds. Against the only one, a loosely measured free energy in NiAl, r²SCAN bound the guest too strongly, by 438% of the measured size."}, {"for": ["Cu as an interstitial"], "about": "r²SCAN relaxations, from a learned potential's search, with the other methods as single points on those structures, scaled to their own lattices. They're at 0 K, with one guest in a small periodic cell. A guest is kept to its named sort of site, in the bulk too, though it may prefer another. In our tests on 6 cases in conducting compounds, twice the area moved the lowest segregation energy by 0.03 eV on average (3% of the mean size, and at most 0.05 eV), and the change in the work of separation by 0.02 eV on average (2% of the mean size, and at most 0.03 eV). Harder searches on other potentials found a form over 0.05 eV lower, in the bulk or at the boundary, in 1 of 20 random cases, and on the faces in 1 of 20. The wider cells were of NiAl, RuAl and TiN, the searches were in those, ZrN and TaN, and neither had a silicide or an antisite. An added guest in a conducting compound has many forms. The perfect crystal's energy, from which a segregation energy counts, is corrected to a cell of 432 sites, by r²SCAN's change there, in every method. Too few measurements could be compared to pass or fail our segregation energies in conducting compounds. Against the only one, a loosely measured free energy in NiAl, r²SCAN bound the guest too strongly, by 438% of the measured size."}], "members": [{"member": "O as an interstitial", "r²SCAN": -5.61, "PBEsol": -5.42, "RPBE": -5.16}, {"member": "Cu as an interstitial", "r²SCAN": -5.89, "PBEsol": -6.13, "RPBE": -5.64}], "agreement": {"margin": 0.05, "all methods": {"on_each_member's_sign": {"agree": 2, "disagree": 0}, "on_each_pair's_order": {"agree": 1, "disagree": 0}}, "PBEsol against r²SCAN": {"on_each_member's_sign": {"agree": 2, "disagree": 0}, "on_each_pair's_order": {"agree": 1, "disagree": 0}, "mean_difference": -0.025, "mean_absolute_difference_as_percent_of_the_mean_size": 3.7, "mean_absolute_difference_in_changes_between_members_as_percent_of_their_mean_size": 153.6}, "RPBE against r²SCAN": {"on_each_member's_sign": {"agree": 2, "disagree": 0}, "on_each_pair's_order": {"agree": 1, "disagree": 0}, "mean_difference": 0.35, "mean_absolute_difference_as_percent_of_the_mean_size": 6.1, "mean_absolute_difference_in_changes_between_members_as_percent_of_their_mean_size": 71.4}}}, {"quantity": "change in the ideal work of separation, in eV for each guest, when the boundary is parted into two free faces, with the guest in its lowest form on or just under either face", "methods_and_checks": ["r²SCAN relaxations, from a learned potential's search, with the other methods as single points on those structures, scaled to their own lattices. They're at 0 K, with one guest in a small periodic cell. A guest is kept to its named sort of site, in the bulk too, though it may prefer another. In our tests on 6 cases in conducting compounds, twice the area moved the lowest segregation energy by 0.03 eV on average (3% of the mean size, and at most 0.05 eV), and the change in the work of separation by 0.02 eV on average (2% of the mean size, and at most 0.03 eV). Harder searches on other potentials found a form over 0.05 eV lower, in the bulk or at the boundary, in 1 of 20 random cases, and on the faces in 1 of 20. The wider cells were of NiAl, RuAl and TiN, the searches were in those, ZrN and TaN, and neither had a silicide or an antisite. An added guest in a conducting compound has many forms. Too few measurements could be compared to pass or fail our changes to cohesion in conducting compounds. r²SCAN had the right sign for 0 of 2 guests that mechanical tests find to strengthen NiAl's boundaries, or for 2 of 2 with the guest left where the cut finds it. No other compound was checked."], "members": [{"member": "O as an interstitial", "r²SCAN": -1.94, "PBEsol": -2.0, "RPBE": -1.96}, {"member": "Cu as an interstitial", "r²SCAN": -1.0, "PBEsol": -0.85, "RPBE": -1.07}], "agreement": {"margin": 0.05, "all methods": {"on_each_member's_sign": {"agree": 2, "disagree": 0}, "on_each_pair's_order": {"agree": 1, "disagree": 0}}, "PBEsol against r²SCAN": {"on_each_member's_sign": {"agree": 2, "disagree": 0}, "on_each_pair's_order": {"agree": 1, "disagree": 0}, "mean_difference": 0.045, "mean_absolute_difference_as_percent_of_the_mean_size": 7.1, "mean_absolute_difference_in_changes_between_members_as_percent_of_their_mean_size": 22.3}, "RPBE against r²SCAN": {"on_each_member's_sign": {"agree": 2, "disagree": 0}, "on_each_pair's_order": {"agree": 1, "disagree": 0}, "mean_difference": -0.045, "mean_absolute_difference_as_percent_of_the_mean_size": 3.1, "mean_absolute_difference_in_changes_between_members_as_percent_of_their_mean_size": 5.3}}}]}